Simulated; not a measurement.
{"material": "amorphous SiO₂/largely crystalline HfO₂ with an oxide layer of 50% La and 50% Th", "family": "dipole layers between amorphous silica and largely crystalline hafnia", "design": {"dopant": "Th", "codopant": "La", "share": 50}, "added_cations_1e14_per_cm2": {"La": 3.63, "Th": 3.63}, "method": "Learned potentials made this structure. NEP89 quenched the two films, and PET-MAD relaxed them, and then, with every mass set to 25 u, melted the middle of the stack at 5000 K, held it at 3200 K for 4.5 ps, cooled it to 1400 K in 9 ps and then to 100 K, and relaxed it. r²SCAN at 500 eV (PAW, Γ point, dipole correction) then relaxed it for up to 12 steps, towards 0.12 eV/Å. Atoms tagged 0 stayed where the potentials put them, and those tagged 2 moved as one body. The undoped stacks' and crystalline oxides' values were calculated beforehand in the DFT code, with the same PAW files. A threshold shift is the vacuum step of a blank, which is the same stack with a layer of HfO₂, less this stack's.", "check_against_measurements": "This method missed its check: for six elements, differences between mean shifts were 0.32 V off, where 0.25 was allowed and predicting no change gives 0.44. That supports a large change's direction, and not its size. The other quantities are unchecked. No measured shift was compared for Th.", "limits": "There is no silicon channel, gate metal or fixed charge, and the layer was put at the interface by hand. The potentials have no explicit long-range electrostatics. PET-MAD's energies favour large dipoles more than r²SCAN's do, so it probably exaggerates differences between layers. The slab's free faces can set its gap. The melt's height is fixed by an assumed volume for each oxide, which the added thickness mostly repeats.", "note": "This is one small glass. Its step scatters from glass to glass by 0.6 to 1.2 V, depending on the layer, so only the mean of many is a prediction. A state's shares are as the DFT code divides it among the atoms, and another division would give other shares.", "zero_of_the_shifts": "The blank only adds HfO₂ to HfO₂, which should shift nothing, yet its vacuum step lies 0.26 ± 0.05 V from that of the stack with no layer, for an unknown cause. So the zero of these shifts is unsure by about that much, and those from the blank were mostly more negative than the measured ones.", "threshold_shift_of_all_cells_V": {"mean": -0.472, "standard_error": 0.069, "cells": 128, "mean_from_the_stack_with_no_layer": -0.207}, "r2SCAN": {"vacuum_step_hafnia_less_silica_eV": 0.059, "slab_gap_eV": 3.739, "highest_filled_state_shares": {"O": 0.95, "Si": 0.0, "Hf": 0.05, "La": 0.0, "Th": 0.0}, "lowest_empty_state_shares": {"O": 0.53, "Si": 0.07, "Hf": 0.07, "La": 0.13, "Th": 0.2}, "threshold_shift_V": -0.856, "largest_force_left_eV_per_angstrom": 0.083, "dopants": {"La": {"effective_coordination_number": 6.19, "oxygen_bond_angstrom": 2.468, "share_of_its_oxygens_on_Si": 0.36, "share_of_its_oxygens_on_Hf": 0.55}, "Th": {"effective_coordination_number": 5.44, "oxygen_bond_angstrom": 2.331, "share_of_its_oxygens_on_Si": 0.55, "share_of_its_oxygens_on_Hf": 0.45}}, "Si_O_Si_bridges": 40, "oxygens_on_one_Si": 16, "O_O_bonds": 0}, "structure_from_the_learned_potentials": {"cell_angstrom": [10.5, 10.5, 29.0], "elements": "O Si O O Si O O O Si O O O Si Si O O Si O O Si Si Si O O O O O O O Si Si O O Si O Si Si O Si O O O O O O O Si O O Si O Si O Si O Si O O O Si O O O Si O O Si Si O O O O O O Hf O O Hf O Hf O Hf O O Hf O O O O O O Hf O O Hf Hf O O Hf O Hf O O O O O O Hf Hf Hf O Hf O Hf Hf O Hf O O O O Hf O O O Hf Hf O O Hf O O O Hf O O Hf O O O Hf O O O O La O O O La O Th O La O Th O O O O O O La O Th Th", "tags": "1110100111100111100000000110110111001101000010001111101001101001000010112221222212112121221121211111221121111122211211221122122112221211122212211111111111111111111111", "positions_angstrom": [[3.244, 2.975, 14.124], [10.421, 5.742, 11.567], [6.749, 6.634, 8.595], [5.727, 4.44, 7.161], [6.12, 7.794, 11.195], [9.86, 3.636, 5.761], [4.069, 10.345, 7.499], [7.496, 8.264, 10.44], [9.779, 6.937, 14.272], [6.886, 3.802, 9.482], [6.426, 6.335, 11.954], [3.89, 1.062, 5.157], [5.192, 7.603, 5.945], [9.955, 10.09, 14.433], [2.293, 4.621, 9.544], [2.884, 7.087, 9.21], [1.641, 6.054, 9.105], [2.062, 2.992, 5.51], [9.553, 6.292, 5.919], [6.739, 4.906, 8.318], [4.602, 10.347, 5.954], [10.162, 10.208, 6.387], [0.714, 2.523, 7.697], [4.682, 3.587, 5.073], [3.867, 2.398, 7.416], [5.221, 8.503, 12.32], [1.77, 9.553, 10.429], [0.279, 1.008, 5.589], [8.766, 2.024, 9.127], [7.82, 7.995, 8.852], [3.622, 2.554, 5.796], [0.741, 6.539, 10.391], [2.383, 0.847, 12.163], [7.808, 5.601, 12.436], [6.201, 0.14, 6.122], [4.479, 6.776, 8.789], [6.23, 8.853, 16.343], [0.599, 1.456, 10.171], [4.22, 1.172, 8.441], [3.201, 1.12, 9.66], [7.399, 4.626, 5.185], [4.439, 8.884, 5.247], [8.222, 4.952, 7.632], [5.248, 6.187, 5.15], [5.813, 1.432, 8.941], [1.017, 6.368, 7.626], [5.783, 4.693, 5.568], [9.318, 7.638, 8.254], [4.738, 5.272, 9.311], [3.672, 4.684, 10.528], [3.446, 5.879, 11.644], [1.993, 0.626, 10.618], [0.285, 6.54, 12.984], [8.778, 4.847, 6.085], [0.106, 4.177, 11.652], [7.301, 9.563, 6.624], [8.658, 9.953, 5.846], [4.314, 3.416, 11.19], [9.486, 3.264, 16.377], [10.303, 7.266, 7.01], [7.232, 1.804, 11.217], [10.142, 0.188, 7.941], [4.367, 7.405, 7.315], [7.122, 2.183, 9.658], [7.586, 9.566, 8.227], [0.325, 8.695, 6.356], [10.347, 1.604, 8.708], [0.586, 2.57, 6.082], [5.87, 4.656, 14.517], [6.732, 8.081, 6.222], [8.311, 6.242, 13.892], [6.941, 9.781, 15.223], [8.78, 9.533, 21.913], [5.28, 6.81, 22.112], [1.781, 8.284, 23.498], [6.983, 3.036, 19.817], [3.522, 1.888, 23.922], [0.027, 0.448, 22.392], [5.273, 4.28, 21.915], [0.027, 5.696, 22.399], [5.503, 5.268, 17.918], [5.282, 8.283, 23.502], [4.734, 8.39, 15.872], [3.797, 3.412, 17.155], [7.028, 0.446, 22.399], [8.371, 8.047, 19.004], [7.026, 1.886, 23.927], [8.808, 0.663, 18.066], [0.03, 9.579, 23.865], [1.778, 6.809, 22.11], [0.074, 5.36, 20.208], [1.466, 3.833, 19.707], [1.777, 1.56, 22.106], [1.444, 4.699, 17.858], [8.774, 3.032, 23.503], [1.676, 10.262, 19.666], [0.327, 8.895, 19.09], [7.31, 2.19, 14.748], [2.116, 1.355, 14.1], [2.368, 7.232, 17.773], [1.774, 3.032, 23.499], [7.033, 9.579, 23.875], [3.476, 0.457, 15.456], [10.453, 0.536, 20.342], [3.53, 7.14, 23.922], [9.551, 8.505, 14.474], [10.393, 6.265, 15.598], [5.343, 3.278, 18.773], [8.512, 4.21, 19.837], [10.33, 1.914, 17.484], [0.027, 1.885, 23.923], [3.528, 5.697, 22.397], [8.779, 6.81, 22.111], [3.402, 5.483, 17.668], [3.197, 1.501, 17.193], [8.777, 1.563, 22.109], [7.5, 0.897, 16.292], [9.437, 0.46, 15.709], [3.532, 9.582, 23.873], [0.031, 7.137, 23.926], [10.052, 3.061, 19.134], [6.78, 6.814, 18.69], [5.285, 9.53, 21.917], [5.278, 1.559, 22.113], [3.533, 10.472, 20.355], [8.781, 8.283, 23.499], [7.027, 5.695, 22.4], [9.514, 0.243, 13.031], [6.214, 10.002, 17.54], [3.527, 0.446, 22.396], [7.018, 4.328, 23.876], [1.784, 9.531, 21.912], [8.361, 5.31, 18.068], [5.274, 3.034, 23.501], [7.078, 0.079, 20.257], [2.51, 10.094, 17.801], [5.328, 10.002, 19.548], [8.769, 4.282, 21.918], [7.032, 7.136, 23.927], [1.775, 4.281, 21.916], [8.909, 9.842, 19.659], [0.02, 4.328, 23.872], [3.523, 4.331, 23.873], [6.933, 7.42, 16.648], [7.164, 5.73, 20.324], [10.444, 6.764, 18.235], [5.318, 8.064, 19.174], [1.734, 1.833, 18.814], [1.45, 2.028, 16.195], [4.852, 6.636, 14.182], [0.469, 2.521, 13.793], [7.51, 4.307, 16.0], [6.625, 2.677, 17.202], [5.461, 2.803, 13.136], [3.212, 5.808, 15.672], [2.887, 8.079, 11.606], [3.447, 4.399, 19.579], [2.863, 7.943, 13.774], [7.757, 4.026, 12.641], [1.081, 10.046, 14.62], [4.7, 1.384, 18.637], [4.989, 7.806, 9.99], [1.429, 4.282, 15.207], [8.856, 6.071, 11.298], [9.369, 2.305, 12.253], [2.549, 8.703, 15.988]]}, "structure_after_r2SCAN": {"cell_angstrom": [10.5, 10.5, 29.0], "elements": "O Si O O Si O O O Si O O O Si Si O O Si O O Si Si Si O O O O O O O Si Si O O Si O Si Si O Si O O O O O O O Si O O Si O Si O Si O Si O O O Si O O O Si O O Si Si O O O O O O Hf O O Hf O Hf O Hf O O Hf O O O O O O Hf O O Hf Hf O O Hf O Hf O O O O O O Hf Hf Hf O Hf O Hf Hf O Hf O O O O Hf O O O Hf Hf O O Hf O O O Hf O O Hf O O O Hf O O O O La O O O La O Th O La O Th O O O O O O La O Th Th", "tags": "1110100111100111100000000110110111001101000010001111101001101001000010112221222212112121221121211111221121111122211211221122122112221211122212211111111111111111111111", "positions_angstrom": [[3.212, 2.815, 13.818], [10.342, 5.56, 11.414], [6.772, 6.638, 8.597], [5.727, 4.44, 7.161], [6.096, 7.845, 11.122], [9.86, 3.636, 5.761], [4.069, 10.345, 7.499], [7.499, 8.312, 10.43], [9.664, 6.733, 14.094], [6.89, 3.773, 9.453], [6.347, 6.311, 11.723], [3.89, 1.062, 5.157], [5.192, 7.603, 5.945], [9.999, 9.882, 14.214], [2.35, 4.572, 9.462], [2.889, 7.037, 9.186], [1.659, 5.996, 9.073], [2.062, 2.992, 5.51], [9.553, 6.292, 5.919], [6.739, 4.906, 8.318], [4.602, 10.347, 5.954], [10.162, 10.208, 6.387], [0.714, 2.523, 7.697], [4.682, 3.587, 5.073], [3.867, 2.398, 7.416], [5.198, 8.523, 12.252], [1.716, 9.457, 10.036], [0.279, 1.008, 5.589], [8.761, 2.011, 9.093], [7.83, 7.997, 8.854], [3.622, 2.554, 5.796], [0.741, 6.417, 10.346], [2.421, 0.388, 11.996], [7.719, 5.551, 12.166], [6.201, 0.14, 6.122], [4.479, 6.776, 8.789], [6.28, 8.725, 15.93], [0.604, 1.398, 10.145], [4.22, 1.172, 8.441], [3.196, 1.123, 9.645], [7.399, 4.626, 5.185], [4.439, 8.884, 5.247], [8.222, 4.952, 7.632], [5.248, 6.187, 5.15], [5.814, 1.417, 8.869], [1.017, 6.368, 7.626], [5.783, 4.693, 5.568], [9.318, 7.638, 8.254], [4.797, 5.284, 9.294], [3.704, 4.66, 10.469], [3.476, 5.85, 11.578], [1.946, 0.48, 10.446], [0.183, 6.269, 12.881], [8.778, 4.847, 6.085], [-0.064, 3.993, 11.456], [7.301, 9.563, 6.624], [8.658, 9.953, 5.846], [4.344, 3.365, 11.072], [9.524, 3.078, 16.07], [10.303, 7.266, 7.01], [7.144, 1.68, 11.126], [10.142, 0.188, 7.941], [4.367, 7.405, 7.315], [7.118, 2.154, 9.593], [7.586, 9.566, 8.227], [0.325, 8.695, 6.356], [10.347, 1.604, 8.708], [0.586, 2.57, 6.082], [5.843, 4.468, 14.327], [6.732, 8.081, 6.222], [8.162, 6.207, 13.637], [6.98, 9.693, 14.83], [8.758, 9.41, 21.51], [5.259, 6.687, 21.709], [1.76, 8.161, 23.095], [7.044, 2.885, 19.354], [3.501, 1.765, 23.518], [0.006, 0.324, 21.988], [5.252, 4.157, 21.512], [0.006, 5.573, 21.996], [5.499, 5.185, 17.531], [5.261, 8.16, 23.099], [4.806, 8.189, 15.465], [3.774, 3.3, 16.817], [7.007, 0.323, 21.996], [8.405, 7.889, 18.721], [7.005, 1.762, 23.524], [8.69, 0.607, 17.721], [0.009, 9.456, 23.462], [1.757, 6.686, 21.707], [0.057, 5.243, 19.812], [1.453, 3.7, 19.349], [1.755, 1.437, 21.703], [1.43, 4.553, 17.505], [8.753, 2.909, 23.1], [1.691, 10.13, 19.276], [0.306, 8.963, 18.345], [7.577, 2.044, 14.257], [2.122, 1.182, 13.86], [2.348, 7.097, 17.524], [1.753, 2.909, 23.096], [7.012, 9.456, 23.472], [3.546, 0.334, 15.144], [10.431, 0.358, 19.941], [3.508, 7.017, 23.518], [9.632, 8.296, 14.397], [10.084, 5.896, 15.402], [5.41, 3.183, 18.338], [8.529, 4.095, 19.454], [10.328, 1.714, 17.181], [0.005, 1.762, 23.52], [3.507, 5.574, 21.994], [8.758, 6.687, 21.708], [3.392, 5.366, 17.38], [3.25, 1.378, 16.88], [8.756, 1.44, 21.706], [7.524, 0.799, 15.935], [9.479, 0.295, 15.455], [3.511, 9.459, 23.47], [0.01, 7.014, 23.523], [10.068, 2.902, 18.812], [6.777, 6.72, 18.322], [5.264, 9.407, 21.514], [5.257, 1.436, 21.71], [3.533, 10.405, 19.979], [8.76, 8.16, 23.096], [7.006, 5.572, 21.997], [9.572, -0.046, 12.782], [6.209, 9.875, 17.13], [3.506, 0.323, 21.993], [6.996, 4.205, 23.473], [1.763, 9.408, 21.509], [8.358, 5.184, 17.694], [5.253, 2.911, 23.098], [7.043, -0.057, 19.851], [2.803, 9.932, 17.539], [5.291, 9.887, 19.14], [8.747, 4.159, 21.515], [7.01, 7.013, 23.524], [1.753, 4.158, 21.513], [8.865, 9.74, 19.256], [-0.002, 4.205, 23.469], [3.502, 4.208, 23.47], [7.043, 7.336, 16.306], [7.135, 5.585, 19.924], [10.424, 6.669, 17.87], [5.303, 7.941, 18.774], [1.745, 1.651, 18.469], [1.468, 1.814, 15.899], [4.693, 6.351, 13.841], [0.488, 2.321, 13.54], [7.642, 4.298, 15.634], [6.61, 2.59, 16.688], [5.451, 2.601, 12.968], [3.088, 5.701, 15.388], [2.864, 8.179, 11.463], [3.423, 4.314, 19.243], [2.749, 7.822, 13.552], [7.646, 3.992, 12.401], [1.116, 9.878, 14.427], [4.769, 1.306, 18.284], [4.978, 7.881, 9.905], [1.365, 4.099, 14.981], [8.813, 6.014, 11.075], [9.174, 2.125, 12.299], [2.627, 8.579, 15.747]]}, "run_times": ["melt and quench of 2 cells with the learned potential PET-MAD, 64 runs (166 atoms): 2,621 to 6,286 s each on 4 vCPUs (AMD EPYC, Intel Xeon).", "r²SCAN relaxation, 128 runs (166 atoms): 142 to 2,035 s each on 16 vCPUs (AMD EPYC, Intel Xeon).", "HSE06 single point, 4 runs (166 atoms): 445 to 639 s each on 16 vCPUs (AMD EPYC)."]}